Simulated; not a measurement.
{"series": "one dangling bond's passivants (at H120, a dangling bond on Si, backed by two Si and one O) in a stack of Al₂O₃ on Si(001), by the passivant", "what_changes": "the passivant", "about": "These values are gathered from the members' own records, and the series may have further members that aren't given here. A pair of members is compared in the methods that have both. The methods disagree on it if two put it in opposite orders, each by more than any stated margin, and it's otherwise too close to tell if one is within that margin. Signs are counted likewise. A percentage is null where the mean size is within the margin. Agreement between methods doesn't show that they're right.", "quantities": [{"quantity": "the energy that passivation takes up, in eV, with atoms exchanged with their elements and the Fermi level at mid-gap in Si", "methods_and_checks": ["Plane-wave PAW DFT, with waves that fade out about a cutoff of 510 eV and end at 561, the one k-point (¼, ¼, ¼) and 0.01 eV of Gaussian smearing. The meta-GGA r²SCAN and the screened hybrid HSE06 each relaxed all the atoms, at a fixed lattice. The learned potential PET-MAD proposed the forms. Each defect is in its lowest held charge, and a group such as OH is whole unless a note says otherwise. A layer's band edges are calculated apart, in the same functional on a k-mesh, and lined up by the potential at its inner atoms. They are the bulk material's, and lack a thin layer's confinement, though a monolayer's are those of the lone sheet. A crystal's have r²SCAN's shift from spin–orbit coupling, which nothing else has, and a glass's lie in the tails of its bands. Against 10 measured activation energies of H₂'s reaction with dangling bonds and of the H's loss, with zero-point terms, HSE06 was 0.35 eV off on average (16% of their size). That missed our marks, but beat predicting no change between like cases. The others' mean misses were: HISS 0.36 eV (17%), r²SCAN 0.39 eV (18%). At the Si and Ge of a channel, its barriers counted from H₂ in the gas were on average 0.33 eV too low (21%), and its energies to free an H atom 0.48 eV too high (18%). Some of the measured barriers count from H₂ dissolved in the oxide, which could move that first error by 0.1 eV (6%) either way. Those are all in Si, SiGe, SiC or SiO₂, and no other material's, passivant's or step's energy was checked. r²SCAN's anharmonic X–H stretches were on average 2.6% from 12 measured ones, some of them on free surfaces. That failed our check, as it did no better between like cases than predicting no change. Against 10 measured levels of dangling bonds at Si and SiC under SiO₂, HSE06 was 0.58 eV off on average (28% of the gap). That failed our check, as it did no better between like cases than predicting no change. On Si its +1/0 levels were on average 0.31 eV too low (28%), and its 0/−1 levels 0.13 eV too high (12%). Against 46 measured levels of main-group defects in bulk crystals, placed in the middle of such stacks' channels, HSE06 gave a value for 43, and was 0.13 eV off on average (7% of the gap). That missed our marks, but beat predicting no change between like cases. Against 24 measured levels of transition metals placed likewise, HSE06 was 0.18 eV off on average (13% of the gap). That passed our check. Against 9 measured levels in insulators, which are less surely assigned, HSE06 gave a value for 7, and was 0.54 eV off on average (8% of the insulator's calculated gap), mostly too low. That missed our marks, but beat predicting no change between like cases. Against 36 measured valence offsets at insulators, HSE06 was 0.73 eV off on average (36% of their size), mostly too low. That missed our marks, but beat predicting no change between like cases. HSE06's isotropic hyperfine couplings were a median of 22% from 9 measured ones. That missed our marks, but beat predicting no change between like cases. For Al₂O₃ on Si(001), the HSE06 barrier for holes from Si into amorphous Al₂O₃, as a mean over its interfaces, is 0.44 eV (14%) under the median of 4 laboratories' measurements, which span 0.8 eV. For Al₂O₃ on Si(001), the HSE06 barrier for electrons from the valence edge of Si into amorphous Al₂O₃, as a mean over its interfaces, is 0.74 eV (22%) under the median of 2 laboratories' measurements. On Al₂O₃ on Si(001): The disorder of so small a cell leaves a built-in field of about 0.7 V/nm in the film, in HSE06, which shifts its levels with depth."], "members": [{"member": "As in place of the Si", "note": "At mid-gap HSE06 has the charge 0 when bare, and −1 with the passivant. Bare: In charge 0 the atoms ended in different forms in HSE06 and r²SCAN, so part of their difference is one of structure.", "HSE06": -0.81, "HISS": -0.81, "r²SCAN": -0.94}, {"member": "B in place of the Si", "note": "At mid-gap HSE06 has the charge −1 when bare, and 0 with the passivant. Bare: In charge 0 the atoms ended in different forms in HSE06 and r²SCAN, so part of their difference is one of structure. With the passivant: In HSE06 the search found a lower electronic state for charge −2, whose energy is given without a relaxation of its own. With the passivant: In r²SCAN the search found a lower electronic state for charge −2, whose energy is given without a relaxation of its own.", "HSE06": -0.23, "HISS": -0.22, "r²SCAN": -0.08}, {"member": "Cl", "note": "At mid-gap HSE06 has the charge −1 when bare, and 0 with the passivant. The stack was built round an H atom at this site, so a larger passivant may have less room than one that was there as the insulator grew. Bare: In charge 0 the atoms ended in different forms in HSE06 and r²SCAN, so part of their difference is one of structure.", "HSE06": -2.76, "HISS": -2.98, "r²SCAN": -2.85}, {"member": "F", "note": "At mid-gap HSE06 has the charge −1 when bare, and 0 with the passivant. The stack was built round an H atom at this site, so a larger passivant may have less room than one that was there as the insulator grew. Bare: In charge 0 the atoms ended in different forms in HSE06 and r²SCAN, so part of their difference is one of structure.", "HSE06": -5.22, "HISS": -5.54, "r²SCAN": -5.22}, {"member": "H", "note": "At mid-gap HSE06 has the charge −1 when bare, and 0 with the passivant. Bare: In charge 0 the atoms ended in different forms in HSE06 and r²SCAN, so part of their difference is one of structure.", "HSE06": -1.17, "HISS": -1.31, "r²SCAN": -1.04}, {"member": "NH₂", "note": "At mid-gap HSE06 has the charge −1 when bare, and 0 with the passivant. The stack was built round an H atom at this site, so a larger passivant may have less room than one that was there as the insulator grew. In HSE06 the passivant isn't only a cap, as it also bonds to other atoms: in charge 0, Al145. Such a charge's energies aren't those of one bond. Bare: In charge 0 the atoms ended in different forms in HSE06 and r²SCAN, so part of their difference is one of structure.", "HSE06": -2.82, "HISS": -3.06, "r²SCAN": -2.81}, {"member": "O", "note": "At mid-gap HSE06 has the charge −1 when bare, and −1 with the passivant. The stack was built round an H atom at this site, so a larger passivant may have less room than one that was there as the insulator grew. In HSE06 the passivant isn't only a cap, as it also bonds to other atoms: in charge −1, Al145. Such a charge's energies aren't those of one bond. Bare: In charge 0 the atoms ended in different forms in HSE06 and r²SCAN, so part of their difference is one of structure.", "HSE06": -4.81, "HISS": -5.08, "r²SCAN": -4.93}, {"member": "OH", "note": "At mid-gap HSE06 has the charge −1 when bare, and 0 with the passivant. The stack was built round an H atom at this site, so a larger passivant may have less room than one that was there as the insulator grew. In HSE06 the passivant isn't only a cap, as it also bonds to other atoms: in charge 0, Al145. Such a charge's energies aren't those of one bond. Bare: In charge 0 the atoms ended in different forms in HSE06 and r²SCAN, so part of their difference is one of structure.", "HSE06": -4.66, "HISS": -4.96, "r²SCAN": -4.67}, {"member": "P in place of the Si", "note": "At mid-gap HSE06 has the charge 0 when bare, and −1 with the passivant. Bare: In charge 0 the atoms ended in different forms in HSE06 and r²SCAN, so part of their difference is one of structure.", "HSE06": -0.69, "HISS": -0.66, "r²SCAN": -0.81}, {"member": "SH", "note": "At mid-gap HSE06 has the charge −1 when bare, and 0 with the passivant. The stack was built round an H atom at this site, so a larger passivant may have less room than one that was there as the insulator grew. In HSE06 the passivant isn't only a cap, as it also bonds to other atoms: in charge 0, Al145. Such a charge's energies aren't those of one bond. Bare: In charge 0 the atoms ended in different forms in HSE06 and r²SCAN, so part of their difference is one of structure.", "HSE06": -2.04, "HISS": -2.26, "r²SCAN": -2.0}, {"member": "Sb in place of the Si", "note": "At mid-gap HSE06 has the charge −1 when bare, and −1 with the passivant. Bare: In charge 0 the atoms ended in different forms in HSE06 and r²SCAN, so part of their difference is one of structure.", "HSE06": -0.58, "HISS": -0.61, "r²SCAN": -0.69}], "agreement": {"margin": 0.05, "all methods": {"on_each_member's_sign": {"agree": 11, "disagree": 0}, "on_each_pair's_order": {"agree": 53, "disagree": 0, "too_close_to_tell": 2}}, "HISS against HSE06": {"on_each_member's_sign": {"agree": 11, "disagree": 0}, "on_each_pair's_order": {"agree": 54, "disagree": 0, "too_close_to_tell": 1}, "mean_difference": -0.155, "mean_absolute_difference_as_percent_of_the_mean_size": 6.9, "mean_absolute_difference_in_changes_between_members_as_percent_of_their_mean_size": 7.2}, "r²SCAN against HSE06": {"on_each_member's_sign": {"agree": 11, "disagree": 0}, "on_each_pair's_order": {"agree": 54, "disagree": 0, "too_close_to_tell": 1}, "mean_difference": -0.0227, "mean_absolute_difference_as_percent_of_the_mean_size": 3.5, "mean_absolute_difference_in_changes_between_members_as_percent_of_their_mean_size": 5.4}}}, {"quantity": "the level 0/−1 with the passivant, in eV over the valence edge of Si", "methods_and_checks": ["Plane-wave PAW DFT, with waves that fade out about a cutoff of 510 eV and end at 561, the one k-point (¼, ¼, ¼) and 0.01 eV of Gaussian smearing. The meta-GGA r²SCAN and the screened hybrid HSE06 each relaxed all the atoms, at a fixed lattice. The learned potential PET-MAD proposed the forms. Each defect is in its lowest held charge, and a group such as OH is whole unless a note says otherwise. A layer's band edges are calculated apart, in the same functional on a k-mesh, and lined up by the potential at its inner atoms. They are the bulk material's, and lack a thin layer's confinement, though a monolayer's are those of the lone sheet. A crystal's have r²SCAN's shift from spin–orbit coupling, which nothing else has, and a glass's lie in the tails of its bands. Against 10 measured activation energies of H₂'s reaction with dangling bonds and of the H's loss, with zero-point terms, HSE06 was 0.35 eV off on average (16% of their size). That missed our marks, but beat predicting no change between like cases. The others' mean misses were: HISS 0.36 eV (17%), r²SCAN 0.39 eV (18%). At the Si and Ge of a channel, its barriers counted from H₂ in the gas were on average 0.33 eV too low (21%), and its energies to free an H atom 0.48 eV too high (18%). Some of the measured barriers count from H₂ dissolved in the oxide, which could move that first error by 0.1 eV (6%) either way. Those are all in Si, SiGe, SiC or SiO₂, and no other material's, passivant's or step's energy was checked. r²SCAN's anharmonic X–H stretches were on average 2.6% from 12 measured ones, some of them on free surfaces. That failed our check, as it did no better between like cases than predicting no change. Against 10 measured levels of dangling bonds at Si and SiC under SiO₂, HSE06 was 0.58 eV off on average (28% of the gap). That failed our check, as it did no better between like cases than predicting no change. On Si its +1/0 levels were on average 0.31 eV too low (28%), and its 0/−1 levels 0.13 eV too high (12%). Against 46 measured levels of main-group defects in bulk crystals, placed in the middle of such stacks' channels, HSE06 gave a value for 43, and was 0.13 eV off on average (7% of the gap). That missed our marks, but beat predicting no change between like cases. Against 24 measured levels of transition metals placed likewise, HSE06 was 0.18 eV off on average (13% of the gap). That passed our check. Against 9 measured levels in insulators, which are less surely assigned, HSE06 gave a value for 7, and was 0.54 eV off on average (8% of the insulator's calculated gap), mostly too low. That missed our marks, but beat predicting no change between like cases. Against 36 measured valence offsets at insulators, HSE06 was 0.73 eV off on average (36% of their size), mostly too low. That missed our marks, but beat predicting no change between like cases. HSE06's isotropic hyperfine couplings were a median of 22% from 9 measured ones. That missed our marks, but beat predicting no change between like cases. For Al₂O₃ on Si(001), the HSE06 barrier for holes from Si into amorphous Al₂O₃, as a mean over its interfaces, is 0.44 eV (14%) under the median of 4 laboratories' measurements, which span 0.8 eV. For Al₂O₃ on Si(001), the HSE06 barrier for electrons from the valence edge of Si into amorphous Al₂O₃, as a mean over its interfaces, is 0.74 eV (22%) under the median of 2 laboratories' measurements. On Al₂O₃ on Si(001): The disorder of so small a cell leaves a built-in field of about 0.7 V/nm in the film, in HSE06, which shifts its levels with depth."], "members": [{"member": "As in place of the Si", "note": "Bare: In charge 0 the atoms ended in different forms in HSE06 and r²SCAN, so part of their difference is one of structure.", "HSE06": 0.09, "HISS": 0.23, "TASK": -0.58, "r²SCAN": -0.25}, {"member": "B in place of the Si", "note": "Bare: In charge 0 the atoms ended in different forms in HSE06 and r²SCAN, so part of their difference is one of structure. With the passivant: In HSE06 the search found a lower electronic state for charge −2, whose energy is given without a relaxation of its own. With the passivant: In r²SCAN the search found a lower electronic state for charge −2, whose energy is given without a relaxation of its own."}, {"member": "P in place of the Si", "note": "Bare: In charge 0 the atoms ended in different forms in HSE06 and r²SCAN, so part of their difference is one of structure.", "HSE06": 0.19, "HISS": 0.37, "TASK": -0.65, "r²SCAN": -0.3}, {"member": "Sb in place of the Si", "note": "Bare: In charge 0 the atoms ended in different forms in HSE06 and r²SCAN, so part of their difference is one of structure.", "r²SCAN": -0.06}]}, {"quantity": "the level −1/−2 with the passivant, in eV over the valence edge of Si", "methods_and_checks": ["Plane-wave PAW DFT, with waves that fade out about a cutoff of 510 eV and end at 561, the one k-point (¼, ¼, ¼) and 0.01 eV of Gaussian smearing. The meta-GGA r²SCAN and the screened hybrid HSE06 each relaxed all the atoms, at a fixed lattice. The learned potential PET-MAD proposed the forms. Each defect is in its lowest held charge, and a group such as OH is whole unless a note says otherwise. A layer's band edges are calculated apart, in the same functional on a k-mesh, and lined up by the potential at its inner atoms. They are the bulk material's, and lack a thin layer's confinement, though a monolayer's are those of the lone sheet. A crystal's have r²SCAN's shift from spin–orbit coupling, which nothing else has, and a glass's lie in the tails of its bands. Against 10 measured activation energies of H₂'s reaction with dangling bonds and of the H's loss, with zero-point terms, HSE06 was 0.35 eV off on average (16% of their size). That missed our marks, but beat predicting no change between like cases. The others' mean misses were: HISS 0.36 eV (17%), r²SCAN 0.39 eV (18%). At the Si and Ge of a channel, its barriers counted from H₂ in the gas were on average 0.33 eV too low (21%), and its energies to free an H atom 0.48 eV too high (18%). Some of the measured barriers count from H₂ dissolved in the oxide, which could move that first error by 0.1 eV (6%) either way. Those are all in Si, SiGe, SiC or SiO₂, and no other material's, passivant's or step's energy was checked. r²SCAN's anharmonic X–H stretches were on average 2.6% from 12 measured ones, some of them on free surfaces. That failed our check, as it did no better between like cases than predicting no change. Against 10 measured levels of dangling bonds at Si and SiC under SiO₂, HSE06 was 0.58 eV off on average (28% of the gap). That failed our check, as it did no better between like cases than predicting no change. On Si its +1/0 levels were on average 0.31 eV too low (28%), and its 0/−1 levels 0.13 eV too high (12%). Against 46 measured levels of main-group defects in bulk crystals, placed in the middle of such stacks' channels, HSE06 gave a value for 43, and was 0.13 eV off on average (7% of the gap). That missed our marks, but beat predicting no change between like cases. Against 24 measured levels of transition metals placed likewise, HSE06 was 0.18 eV off on average (13% of the gap). That passed our check. Against 9 measured levels in insulators, which are less surely assigned, HSE06 gave a value for 7, and was 0.54 eV off on average (8% of the insulator's calculated gap), mostly too low. That missed our marks, but beat predicting no change between like cases. Against 36 measured valence offsets at insulators, HSE06 was 0.73 eV off on average (36% of their size), mostly too low. That missed our marks, but beat predicting no change between like cases. HSE06's isotropic hyperfine couplings were a median of 22% from 9 measured ones. That missed our marks, but beat predicting no change between like cases. For Al₂O₃ on Si(001), the HSE06 barrier for holes from Si into amorphous Al₂O₃, as a mean over its interfaces, is 0.44 eV (14%) under the median of 4 laboratories' measurements, which span 0.8 eV. For Al₂O₃ on Si(001), the HSE06 barrier for electrons from the valence edge of Si into amorphous Al₂O₃, as a mean over its interfaces, is 0.74 eV (22%) under the median of 2 laboratories' measurements. On Al₂O₃ on Si(001): The disorder of so small a cell leaves a built-in field of about 0.7 V/nm in the film, in HSE06, which shifts its levels with depth."], "members": [{"member": "As in place of the Si", "note": "Bare: In charge 0 the atoms ended in different forms in HSE06 and r²SCAN, so part of their difference is one of structure.", "HSE06": 1.13, "HISS": 1.4, "TASK": 0.88, "r²SCAN": 0.85}, {"member": "B in place of the Si", "note": "Bare: In charge 0 the atoms ended in different forms in HSE06 and r²SCAN, so part of their difference is one of structure. With the passivant: In HSE06 the search found a lower electronic state for charge −2, whose energy is given without a relaxation of its own. With the passivant: In r²SCAN the search found a lower electronic state for charge −2, whose energy is given without a relaxation of its own."}, {"member": "P in place of the Si", "note": "Bare: In charge 0 the atoms ended in different forms in HSE06 and r²SCAN, so part of their difference is one of structure."}, {"member": "Sb in place of the Si", "note": "Bare: In charge 0 the atoms ended in different forms in HSE06 and r²SCAN, so part of their difference is one of structure.", "TASK": 0.94}]}, {"quantity": "the binding energy against the free atoms or radicals, in eV, with the Fermi level at mid-gap in Si", "methods_and_checks": ["Plane-wave PAW DFT, with waves that fade out about a cutoff of 510 eV and end at 561, the one k-point (¼, ¼, ¼) and 0.01 eV of Gaussian smearing. The meta-GGA r²SCAN and the screened hybrid HSE06 each relaxed all the atoms, at a fixed lattice. The learned potential PET-MAD proposed the forms. Each defect is in its lowest held charge, and a group such as OH is whole unless a note says otherwise. A layer's band edges are calculated apart, in the same functional on a k-mesh, and lined up by the potential at its inner atoms. They are the bulk material's, and lack a thin layer's confinement, though a monolayer's are those of the lone sheet. A crystal's have r²SCAN's shift from spin–orbit coupling, which nothing else has, and a glass's lie in the tails of its bands. Against 10 measured activation energies of H₂'s reaction with dangling bonds and of the H's loss, with zero-point terms, HSE06 was 0.35 eV off on average (16% of their size). That missed our marks, but beat predicting no change between like cases. The others' mean misses were: HISS 0.36 eV (17%), r²SCAN 0.39 eV (18%). At the Si and Ge of a channel, its barriers counted from H₂ in the gas were on average 0.33 eV too low (21%), and its energies to free an H atom 0.48 eV too high (18%). Some of the measured barriers count from H₂ dissolved in the oxide, which could move that first error by 0.1 eV (6%) either way. Those are all in Si, SiGe, SiC or SiO₂, and no other material's, passivant's or step's energy was checked. r²SCAN's anharmonic X–H stretches were on average 2.6% from 12 measured ones, some of them on free surfaces. That failed our check, as it did no better between like cases than predicting no change. Against 10 measured levels of dangling bonds at Si and SiC under SiO₂, HSE06 was 0.58 eV off on average (28% of the gap). That failed our check, as it did no better between like cases than predicting no change. On Si its +1/0 levels were on average 0.31 eV too low (28%), and its 0/−1 levels 0.13 eV too high (12%). Against 46 measured levels of main-group defects in bulk crystals, placed in the middle of such stacks' channels, HSE06 gave a value for 43, and was 0.13 eV off on average (7% of the gap). That missed our marks, but beat predicting no change between like cases. Against 24 measured levels of transition metals placed likewise, HSE06 was 0.18 eV off on average (13% of the gap). That passed our check. Against 9 measured levels in insulators, which are less surely assigned, HSE06 gave a value for 7, and was 0.54 eV off on average (8% of the insulator's calculated gap), mostly too low. That missed our marks, but beat predicting no change between like cases. Against 36 measured valence offsets at insulators, HSE06 was 0.73 eV off on average (36% of their size), mostly too low. That missed our marks, but beat predicting no change between like cases. HSE06's isotropic hyperfine couplings were a median of 22% from 9 measured ones. That missed our marks, but beat predicting no change between like cases. For Al₂O₃ on Si(001), the HSE06 barrier for holes from Si into amorphous Al₂O₃, as a mean over its interfaces, is 0.44 eV (14%) under the median of 4 laboratories' measurements, which span 0.8 eV. For Al₂O₃ on Si(001), the HSE06 barrier for electrons from the valence edge of Si into amorphous Al₂O₃, as a mean over its interfaces, is 0.74 eV (22%) under the median of 2 laboratories' measurements. On Al₂O₃ on Si(001): The disorder of so small a cell leaves a built-in field of about 0.7 V/nm in the film, in HSE06, which shifts its levels with depth."], "members": [{"member": "Cl", "note": "At mid-gap HSE06 has the charge −1 when bare, and 0 with the passivant. The stack was built round an H atom at this site, so a larger passivant may have less room than one that was there as the insulator grew. Bare: In charge 0 the atoms ended in different forms in HSE06 and r²SCAN, so part of their difference is one of structure.", "HSE06": 4.07, "HISS": 4.18, "r²SCAN": 4.15}, {"member": "F", "note": "At mid-gap HSE06 has the charge −1 when bare, and 0 with the passivant. The stack was built round an H atom at this site, so a larger passivant may have less room than one that was there as the insulator grew. Bare: In charge 0 the atoms ended in different forms in HSE06 and r²SCAN, so part of their difference is one of structure.", "HSE06": 5.99, "HISS": 6.19, "r²SCAN": 6.08}, {"member": "H", "note": "At mid-gap HSE06 has the charge −1 when bare, and 0 with the passivant. Bare: In charge 0 the atoms ended in different forms in HSE06 and r²SCAN, so part of their difference is one of structure.", "HSE06": 3.43, "HISS": 3.57, "r²SCAN": 3.38}, {"member": "NH₂", "note": "At mid-gap HSE06 has the charge −1 when bare, and 0 with the passivant. The stack was built round an H atom at this site, so a larger passivant may have less room than one that was there as the insulator grew. In HSE06 the passivant isn't only a cap, as it also bonds to other atoms: in charge 0, Al145. Such a charge's energies aren't those of one bond. Bare: In charge 0 the atoms ended in different forms in HSE06 and r²SCAN, so part of their difference is one of structure.", "HSE06": 4.3, "HISS": 4.41, "r²SCAN": 4.29}, {"member": "O", "note": "At mid-gap HSE06 has the charge −1 when bare, and −1 with the passivant. The stack was built round an H atom at this site, so a larger passivant may have less room than one that was there as the insulator grew. In HSE06 the passivant isn't only a cap, as it also bonds to other atoms: in charge −1, Al145. Such a charge's energies aren't those of one bond. Bare: In charge 0 the atoms ended in different forms in HSE06 and r²SCAN, so part of their difference is one of structure.", "HSE06": 7.53, "HISS": 7.61, "r²SCAN": 7.76}, {"member": "OH", "note": "At mid-gap HSE06 has the charge −1 when bare, and 0 with the passivant. The stack was built round an H atom at this site, so a larger passivant may have less room than one that was there as the insulator grew. In HSE06 the passivant isn't only a cap, as it also bonds to other atoms: in charge 0, Al145. Such a charge's energies aren't those of one bond. Bare: In charge 0 the atoms ended in different forms in HSE06 and r²SCAN, so part of their difference is one of structure.", "HSE06": 5.05, "HISS": 5.19, "r²SCAN": 5.12}, {"member": "SH", "note": "At mid-gap HSE06 has the charge −1 when bare, and 0 with the passivant. The stack was built round an H atom at this site, so a larger passivant may have less room than one that was there as the insulator grew. In HSE06 the passivant isn't only a cap, as it also bonds to other atoms: in charge 0, Al145. Such a charge's energies aren't those of one bond. Bare: In charge 0 the atoms ended in different forms in HSE06 and r²SCAN, so part of their difference is one of structure.", "HSE06": 3.38, "HISS": 3.49, "r²SCAN": 3.44}], "agreement": {"margin": 0.05, "all methods": {"on_each_member's_sign": {"agree": 7, "disagree": 0}, "on_each_pair's_order": {"agree": 20, "disagree": 1}}, "HISS against HSE06": {"on_each_member's_sign": {"agree": 7, "disagree": 0}, "on_each_pair's_order": {"agree": 20, "disagree": 0, "too_close_to_tell": 1}, "mean_difference": 0.127, "mean_absolute_difference_as_percent_of_the_mean_size": 2.6, "mean_absolute_difference_in_changes_between_members_as_percent_of_their_mean_size": 2.4}, "r²SCAN against HSE06": {"on_each_member's_sign": {"agree": 7, "disagree": 0}, "on_each_pair's_order": {"agree": 20, "disagree": 0, "too_close_to_tell": 1}, "mean_difference": 0.0671, "mean_absolute_difference_as_percent_of_the_mean_size": 1.7, "mean_absolute_difference_in_changes_between_members_as_percent_of_their_mean_size": 5.7}}}]}